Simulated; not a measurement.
{"material": "amorphous Al₆₉Hf₃₁ oxynitride with 20% N", "family": "amorphous high-κ oxides", "design": {"base": "Al", "second": "Hf", "second_percent": 31, "third": null, "third_percent": 0, "fourth": null, "fourth_percent": 0, "nitrogen": 20}, "nominal_atomic_percent": {"Al": 27.55, "Hf": 12.38, "N": 12.01, "O": 48.06}, "method": "One cell of this glass, which learned potentials quenched from the melt and DFT then relaxed. One cell's values scatter about the glass's. Springs kept the hot anions from pairing. So fast a quench leaves more disorder than a real glass has, and the composition may really crystallise or unmix. VASP then calculated the cells in r²SCAN+rVV10 at one k-point, without spin. A cell counts as relaxed if no force is over 0.15 eV/Å. A learned potential proposes how the ions follow a strain or a field, and directions in which it slides are pinned. That can leave one cell's modulus a fifth too high. The moduli are Voigt's averages, an upper bound. Neighbours are counted within 1.32 times the cation's usual distance to its three nearest anions, and their means are over the cations. The mean bond length averages each kind of bond's median. The formation energy is from the elements' crystals and molecules, whose runs had their own cutoff and k-meshes, with no correction. The electrons' responses are plain r²SCAN's. The spectrum is of independent electrons on a finer mesh, with the empty bands raised by HSE06's shift. Tauc's line is fitted where α is 30,000 to 200,000 per cm, and no gap is given where it ends well below the cells' lowest transitions. The index is at 633 nm, from ε∞ in a finite field, with that spectrum's dispersion.", "check_against_measurements": {"summary": "Against measurements on dense films and bulk glasses of oxides and oxynitrides, this method's mean error, and its root-mean-square error in a change, were: density 1% low and 5% (45 cases); Young's modulus 18% low and 21% (29 cases); index 1% high and 3% (34 cases); dielectric constant κ 3% low and 37% (76 cases); Tauc gap 13% low and 23% (31 cases, and 1 with no value). Over amorphous materials of all sorts, they were 1% high and 2% for 50 bond lengths, and 1% high and 13% for 53 coordination numbers. No formation energy or thermal conductivity was compared.", "properties": {"density": {"bar": "met", "least_change_taken_as_resolved": "12%"}, "Young's modulus": {"bar": "missed, with an error in a change of 21% (23% among films), against a bar of 11% and 64% for predicting no change", "least_change_taken_as_resolved": "26%"}, "refractive index": {"bar": "missed, with an error in a change of 4.1% among films, against a bar of 3.5% and 19% for predicting no change", "least_change_taken_as_resolved": "7%"}, "dielectric constant κ": {"bar": "missed, with an error in a change of 37% (45% among films), against a bar of 15% and 90% for predicting no change", "least_change_taken_as_resolved": "57%"}, "Tauc gap": {"bar": "missed, with an error in a change of 23%, against a bar of 9% and 39% for predicting no change", "least_change_taken_as_resolved": "26%"}, "mean bond length": {"bar": "missed, with an error in a change of 2.7% among films, against a bar of 2% and 22% for predicting no change", "least_change_taken_as_resolved": "4%"}, "mean coordination number": {"bar": "missed, with an error in a change of 13% (15% among films), against a bar of 10% and 69% for predicting no change", "least_change_taken_as_resolved": "17%"}}}, "atoms_in_the_cell": {"Al": 26, "Hf": 13, "N": 12, "O": 47}, "density_g_per_cm3": 5.934, "youngs_modulus_gpa": 192.819, "mean_coordination": 5.051, "mean_bond_length_angstrom": 1.958, "formation_energy_ev_per_atom": -2.97, "static_dielectric_constant": 13.142, "refractive_index": 1.964, "tauc_gap_ev": 4.692, "bulk_modulus_gpa": 142.487, "shear_modulus_gpa": 75.647, "electronic_dielectric_constant": 3.747, "hse06_gap_between_levels_at_gamma_ev": 4.574, "failures": [], "structure_from_the_learned_potential": {"cubic_cell_side_angstrom": 10.347, "positions_angstrom": {"Al": [[3.187, 9.997, 0.736], [8.187, 1.178, 2.052], [3.771, 7.22, 10.132], [6.472, 2.859, 0.972], [7.747, 0.754, 9.182], [5.306, 0.932, 2.876], [3.075, 1.857, 5.481], [2.368, 1.39, 3.049], [0.08, 6.929, 3.489], [9.713, 1.499, 7.188], [5.524, 9.902, 9.95], [0.926, 9.733, 5.098], [8.838, 9.053, 6.832], [0.069, 4.725, 5.876], [2.076, 8.565, 2.587], [5.22, 8.679, 2.6], [7.357, 2.975, 4.097], [0.185, 3.834, 8.951], [6.13, 5.134, 9.508], [7.706, 9.935, 4.091], [1.17, 7.239, 7.316], [2.244, 1.408, 8.597], [0.543, 2.366, 1.081], [0.069, 9.251, 9.009], [8.83, 6.425, 8.66], [7.83, 3.511, 7.104]], "Hf": [[5.947, 7.539, 7.434], [3.116, 4.753, 7.775], [2.191, 4.826, 3.121], [3.229, 9.237, 7.722], [3.094, 3.474, 0.347], [3.456, 7.415, 5.067], [8.949, 5.072, 1.539], [5.364, 4.654, 5.576], [10.164, 2.399, 4.174], [7.741, 6.69, 4.407], [5.242, 2.299, 7.512], [5.403, 5.652, 2.297], [8.549, 8.34, 0.968]], "N": [[1.934, 2.963, 2.17], [6.493, 2.902, 5.783], [3.74, 3.443, 6.208], [1.506, 1.142, 4.669], [6.188, 3.955, 8.126], [4.92, 10.114, 1.391], [9.358, 3.163, 5.936], [6.761, 4.71, 0.894], [6.631, 2.131, 2.631], [9.848, 7.793, 7.87], [8.703, 6.925, 2.597], [1.924, 8.42, 6.076]], "O": [[6.796, 6.155, 6.152], [0.493, 5.522, 2.279], [3.56, 5.088, 1.567], [6.639, 4.815, 3.872], [8.265, 2.108, 8.062], [10.212, 9.064, 0.363], [3.645, 8.639, 3.481], [9.909, 3.612, 0.262], [3.56, 0.137, 9.447], [4.786, 2.632, 0.633], [5.989, 7.299, 3.512], [7.173, 8.96, 7.31], [9.274, 4.8, 8.027], [5.1, 7.305, 1.194], [3.947, 1.585, 3.845], [7.733, 1.693, 0.363], [3.365, 0.892, 6.97], [1.378, 5.522, 6.853], [9.116, 6.476, 0.032], [8.854, 3.714, 3.155], [9.723, 6.146, 5.003], [3.497, 2.853, 8.685], [8.388, 1.233, 4.221], [7.047, 6.519, 8.844], [2.682, 8.229, 0.87], [1.15, 4.007, 4.637], [5.996, 0.794, 8.716], [2.464, 7.443, 8.59], [1.427, 10.109, 8.336], [7.28, 9.424, 10.126], [4.056, 5.451, 4.077], [4.584, 8.636, 6.304], [1.738, 1.832, 10.268], [0.737, 2.385, 7.968], [5.972, 9.924, 3.838], [9.922, 1.475, 2.174], [9.906, 10.338, 6.101], [1.753, 4.572, 9.355], [2.119, 10.341, 2.058], [4.809, 8.384, 9.056], [8.125, 9.762, 2.362], [1.94, 6.86, 3.628], [4.341, 5.595, 9.435], [4.234, 6.134, 6.665], [0.526, 8.774, 3.574], [9.178, 10.347, 8.403], [8.278, 8.578, 5.067]]}}, "structure_relaxed_by_dft": {"cubic_cell_side_angstrom": 10.333, "positions_angstrom": {"Al": [[3.165, 10.002, 0.726], [8.174, 1.172, 2.054], [3.757, 7.215, 10.11], [6.464, 2.85, 0.959], [7.735, 0.748, 9.167], [5.296, 0.938, 2.862], [3.066, 1.865, 5.47], [2.367, 1.393, 3.042], [0.073, 6.91, 3.472], [9.696, 1.507, 7.179], [5.505, 9.889, 9.932], [0.914, 9.718, 5.086], [8.824, 9.054, 6.827], [0.067, 4.712, 5.866], [2.06, 8.558, 2.575], [5.205, 8.673, 2.603], [7.343, 2.965, 4.092], [0.184, 3.83, 8.935], [6.111, 5.131, 9.494], [7.686, 9.921, 4.093], [1.173, 7.227, 7.303], [2.253, 1.404, 8.578], [0.551, 2.333, 1.072], [0.077, 9.24, 9.004], [8.818, 6.418, 8.65], [7.815, 3.51, 7.097]], "Hf": [[5.948, 7.532, 7.419], [3.114, 4.762, 7.772], [2.195, 4.822, 3.129], [3.237, 9.224, 7.699], [3.088, 3.476, 0.338], [3.468, 7.401, 5.044], [8.945, 5.05, 1.526], [5.365, 4.649, 5.583], [10.148, 2.388, 4.16], [7.729, 6.684, 4.412], [5.238, 2.288, 7.483], [5.402, 5.643, 2.304], [8.525, 8.32, 0.964]], "N": [[1.922, 2.96, 2.166], [6.486, 2.885, 5.773], [3.73, 3.45, 6.197], [1.512, 1.134, 4.664], [6.166, 3.972, 8.091], [4.903, 10.107, 1.388], [9.348, 3.15, 5.932], [6.759, 4.707, 0.89], [6.621, 2.135, 2.62], [9.833, 7.785, 7.861], [8.671, 6.9, 2.587], [1.921, 8.412, 6.063]], "O": [[6.822, 6.136, 6.168], [0.497, 5.515, 2.277], [3.577, 5.05, 1.59], [6.625, 4.807, 3.871], [8.252, 2.113, 8.061], [10.192, 9.056, 0.372], [3.626, 8.638, 3.474], [9.906, 3.586, 0.259], [3.571, 0.125, 9.419], [4.782, 2.628, 0.61], [5.958, 7.298, 3.545], [7.157, 8.976, 7.288], [9.26, 4.794, 8.017], [5.093, 7.301, 1.206], [3.945, 1.603, 3.836], [7.732, 1.682, 0.363], [3.367, 0.895, 6.957], [1.381, 5.51, 6.833], [9.109, 6.463, 0.034], [8.839, 3.708, 3.144], [9.707, 6.128, 4.994], [3.492, 2.857, 8.666], [8.37, 1.234, 4.212], [7.036, 6.521, 8.844], [2.674, 8.223, 0.86], [1.146, 3.99, 4.629], [5.986, 0.796, 8.703], [2.471, 7.416, 8.567], [1.43, 10.094, 8.321], [7.263, 9.402, 10.103], [4.046, 5.45, 4.087], [4.583, 8.62, 6.28], [1.765, 1.798, 10.263], [0.743, 2.379, 7.966], [5.956, 9.921, 3.831], [9.909, 1.464, 2.177], [9.885, 0.004, 6.09], [1.746, 4.573, 9.348], [2.107, 10.332, 2.058], [4.808, 8.358, 9.039], [8.102, 9.737, 2.364], [1.934, 6.852, 3.63], [4.32, 5.578, 9.445], [4.25, 6.134, 6.666], [0.513, 8.756, 3.565], [9.172, 0.003, 8.397], [8.27, 8.564, 5.06]]}}, "run_times": ["melt and quench on the learned potential PET-MAD-S 1.6 (with VASP's single points, to correct its pressure), 6 runs (98 to 103 atoms): 4,759 to 5,747 s each on 4 vCPUs (AMD EPYC).", "r²SCAN+rVV10 relaxation in VASP, 6 runs (98 to 103 atoms): 268 to 468 s each on 16 vCPUs (AMD EPYC, Intel Xeon).", "r²SCAN response to a field in VASP, 4 runs (98 to 103 atoms): 546 to 1,296 s each on 16 vCPUs (AMD EPYC, Intel Xeon).", "r²SCAN+rVV10 force constants in VASP, 4 runs (98 to 103 atoms): 387 to 667 s each on 16 vCPUs (AMD EPYC, Intel Xeon).", "r²SCAN+rVV10 elastic constants in VASP, 6 runs (98 to 103 atoms): 617 to 2,354 s each on 16 vCPUs (AMD EPYC, Intel Xeon).", "HSE06 levels in VASP, 4 runs (98 to 103 atoms): 133 to 279 s each on 16 vCPUs (AMD EPYC, Intel Xeon).", "r²SCAN optical spectrum in VASP, 4 runs (98 to 103 atoms): 444 to 706 s each on 16 vCPUs (AMD EPYC, Intel Xeon)."]}